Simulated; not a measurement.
{"series": "Core levels after adsorption of Ti(OMe)4 on the close-packed faces of bare metals", "what_changes": "the metal", "about": "These values are gathered from the members' own records, and the series may have further members that aren't given here. A pair of members is compared in the methods that have both. The methods disagree on it if two put it in opposite orders, each by more than any stated margin, and it's otherwise too close to tell if one is within that margin. Signs are counted likewise. A percentage is null where the mean size is within the margin. Agreement between methods doesn't show that they're right.", "quantities": [{"quantity": "Ti 2p3/2 binding energy from the Fermi level, in eV", "methods_and_checks": ["Plane-wave PAW DFT in VASP 6.6.1, as the difference of total energies with and without a core hole, corrected on a surface for the hole's periodic images. Each functional takes the same structure, which r²SCAN+rVV10 in our DFT code relaxed, mostly from a learned potential's proposal. Each element's binding energies are tied to one measured line, so the functionals' agreement on their size shows little, and it's their changes between members that test them. The runs have a frozen core, and on our test molecules r²SCAN's 2p shifts of Al, Si, P and S were on average 6 to 7% larger than all-electron PySCF's, by up to 0.6 eV, and some metals' were off by as large a share or more. A small shift whose initial- and final-state parts nearly cancel can be off by a larger one. A member with unlike atoms of an element gives the sort that its note names. Unless the quantity names an element, that atom can be of another element from one member to the next, as the one that binds comes first. Outside metals each face has its own zero, its vacuum level, so a change of binding energy between faces includes that of their potentials, and spectra wouldn't show it as it stands. Members can differ in their site and coverage, and their own records have the known errors."], "members": [{"member": "bare Cu(111)", "note": "2p3/2 of Ti in Ti(OMe)4, bonded to 4 O, and to Cu of the surface; its own record has a doubt; its sort is unchecked against measurements. The runs have no spin, and for such a Ti cases with and without spin compare poorly.", "RPBE": 456.1, "PBEsol": 456.05}, {"member": "bare Mo(110)", "note": "2p3/2 of Ti in Ti(OMe)4, bonded to 4 O, and to 2 Mo of the surface; its own record has a doubt; its sort is unchecked against measurements. The runs have no spin, and for such a Ti cases with and without spin compare poorly.", "RPBE": 454.57, "PBEsol": 454.56}, {"member": "bare Rh(111)", "note": "2p3/2 of Ti in Ti(OMe)4, bonded to 4 O, and to Rh of the surface; its own record has a doubt; its sort is unchecked against measurements. The runs have no spin, and for such a Ti cases with and without spin compare poorly.", "RPBE": 455.32, "PBEsol": 455.25}, {"member": "bare Ir(111)", "note": "2p3/2 of Ti in Ti(OMe)4, bonded to 4 O, and to Ir of the surface; its own record has a doubt; its sort is unchecked against measurements. The runs have no spin, and for such a Ti cases with and without spin compare poorly.", "RPBE": 455.4, "PBEsol": 455.35}]}, {"quantity": "shift from free Ti(OMe)4's Ti bonded to 4 O, in eV", "methods_and_checks": ["Plane-wave PAW DFT in VASP 6.6.1, as the difference of total energies with and without a core hole, corrected on a surface for the hole's periodic images. Each functional takes the same structure, which r²SCAN+rVV10 in our DFT code relaxed, mostly from a learned potential's proposal. Each element's binding energies are tied to one measured line, so the functionals' agreement on their size shows little, and it's their changes between members that test them. The runs have a frozen core, and on our test molecules r²SCAN's 2p shifts of Al, Si, P and S were on average 6 to 7% larger than all-electron PySCF's, by up to 0.6 eV, and some metals' were off by as large a share or more. A small shift whose initial- and final-state parts nearly cancel can be off by a larger one. A member with unlike atoms of an element gives the sort that its note names. Unless the quantity names an element, that atom can be of another element from one member to the next, as the one that binds comes first. Outside metals each face has its own zero, its vacuum level, so a change of binding energy between faces includes that of their potentials, and spectra wouldn't show it as it stands. Members can differ in their site and coverage, and their own records have the known errors."], "members": [{"member": "bare Cu(111)", "note": "2p3/2 of Ti in Ti(OMe)4, bonded to 4 O, and to Cu of the surface; counted from free Ti(OMe)4's Ti bonded to 4 O; its own record has a doubt; its sort is unchecked against measurements. The runs have no spin, and for such a Ti cases with and without spin compare poorly.", "RPBE": -1.66, "PBEsol": -1.34}, {"member": "bare Mo(110)", "note": "2p3/2 of Ti in Ti(OMe)4, bonded to 4 O, and to 2 Mo of the surface; counted from free Ti(OMe)4's Ti bonded to 4 O; its own record has a doubt; its sort is unchecked against measurements. The runs have no spin, and for such a Ti cases with and without spin compare poorly.", "RPBE": -3.35, "PBEsol": -3.01}, {"member": "bare Rh(111)", "note": "2p3/2 of Ti in Ti(OMe)4, bonded to 4 O, and to Rh of the surface; counted from free Ti(OMe)4's Ti bonded to 4 O; its own record has a doubt; its sort is unchecked against measurements. The runs have no spin, and for such a Ti cases with and without spin compare poorly.", "RPBE": -2.08, "PBEsol": -1.77}, {"member": "bare Ir(111)", "note": "2p3/2 of Ti in Ti(OMe)4, bonded to 4 O, and to Ir of the surface; counted from free Ti(OMe)4's Ti bonded to 4 O; its own record has a doubt; its sort is unchecked against measurements. The runs have no spin, and for such a Ti cases with and without spin compare poorly.", "RPBE": -1.62, "PBEsol": -1.32}]}, {"quantity": "O 1s binding energy from the Fermi level, in eV", "methods_and_checks": ["Plane-wave PAW DFT in VASP 6.6.1, as the difference of total energies with and without a core hole, corrected on a surface for the hole's periodic images. Each functional takes the same structure, which r²SCAN+rVV10 in our DFT code relaxed, mostly from a learned potential's proposal. Each element's binding energies are tied to one measured line, so the functionals' agreement on their size shows little, and it's their changes between members that test them. The runs have a frozen core, and on our test molecules r²SCAN's 2p shifts of Al, Si, P and S were on average 6 to 7% larger than all-electron PySCF's, by up to 0.6 eV, and some metals' were off by as large a share or more. A small shift whose initial- and final-state parts nearly cancel can be off by a larger one. A member with unlike atoms of an element gives the sort that its note names. Unless the quantity names an element, that atom can be of another element from one member to the next, as the one that binds comes first. Outside metals each face has its own zero, its vacuum level, so a change of binding energy between faces includes that of their potentials, and spectra wouldn't show it as it stands. Members can differ in their site and coverage, and their own records have the known errors."], "members": [{"member": "bare Cu(111)", "note": "1s of O in Ti(OMe)4, bonded to C and Ti, and to Cu of the surface; its sort is unchecked against measurements", "r²SCAN": 531.63, "RPBE": 531.58, "PBEsol": 531.69}, {"member": "bare Mo(110)", "note": "1s of O in Ti(OMe)4, bonded to C and Ti, and to Mo of the surface; its sort is unchecked against measurements", "r²SCAN": 531.55, "RPBE": 531.51, "PBEsol": 531.67}, {"member": "bare Rh(111)", "note": "1s of O in Ti(OMe)4, bonded to C and Ti, and to Rh of the surface; its sort is unchecked against measurements", "r²SCAN": 530.78, "RPBE": 530.79, "PBEsol": 530.93}, {"member": "bare Ir(111)", "note": "1s of O in Ti(OMe)4, bonded to C and Ti, and to Ir of the surface; its sort is unchecked against measurements", "r²SCAN": 530.88, "RPBE": 530.92, "PBEsol": 531.08}], "agreement": {"margin": 0.1, "all methods": {"on_each_member's_sign": {"agree": 4, "disagree": 0}, "on_each_pair's_order": {"agree": 4, "disagree": 0, "too_close_to_tell": 2}}, "RPBE against r²SCAN": {"on_each_member's_sign": {"agree": 4, "disagree": 0}, "on_each_pair's_order": {"agree": 4, "disagree": 0, "too_close_to_tell": 2}, "mean_difference": -0.01, "mean_absolute_difference_as_percent_of_the_mean_size": 0.0, "mean_absolute_difference_in_changes_between_members_as_percent_of_their_mean_size": 9.9}, "PBEsol against r²SCAN": {"on_each_member's_sign": {"agree": 4, "disagree": 0}, "on_each_pair's_order": {"agree": 4, "disagree": 0, "too_close_to_tell": 2}, "mean_difference": 0.133, "mean_absolute_difference_as_percent_of_the_mean_size": 0.0, "mean_absolute_difference_in_changes_between_members_as_percent_of_their_mean_size": 14.0}}}, {"quantity": "shift from free Ti(OMe)4's O bonded to C and Ti, in eV", "methods_and_checks": ["Plane-wave PAW DFT in VASP 6.6.1, as the difference of total energies with and without a core hole, corrected on a surface for the hole's periodic images. Each functional takes the same structure, which r²SCAN+rVV10 in our DFT code relaxed, mostly from a learned potential's proposal. Each element's binding energies are tied to one measured line, so the functionals' agreement on their size shows little, and it's their changes between members that test them. The runs have a frozen core, and on our test molecules r²SCAN's 2p shifts of Al, Si, P and S were on average 6 to 7% larger than all-electron PySCF's, by up to 0.6 eV, and some metals' were off by as large a share or more. A small shift whose initial- and final-state parts nearly cancel can be off by a larger one. A member with unlike atoms of an element gives the sort that its note names. Unless the quantity names an element, that atom can be of another element from one member to the next, as the one that binds comes first. Outside metals each face has its own zero, its vacuum level, so a change of binding energy between faces includes that of their potentials, and spectra wouldn't show it as it stands. Members can differ in their site and coverage, and their own records have the known errors."], "members": [{"member": "bare Cu(111)", "note": "1s of O in Ti(OMe)4, bonded to C and Ti, and to Cu of the surface; counted from free Ti(OMe)4's O bonded to C and Ti; its sort is unchecked against measurements", "r²SCAN": -0.42, "RPBE": -0.58, "PBEsol": -0.39}, {"member": "bare Mo(110)", "note": "1s of O in Ti(OMe)4, bonded to C and Ti, and to Mo of the surface; counted from free Ti(OMe)4's O bonded to C and Ti; its sort is unchecked against measurements", "r²SCAN": -0.72, "RPBE": -0.81, "PBEsol": -0.59}, {"member": "bare Rh(111)", "note": "1s of O in Ti(OMe)4, bonded to C and Ti, and to Rh of the surface; counted from free Ti(OMe)4's O bonded to C and Ti; its sort is unchecked against measurements", "r²SCAN": -0.98, "RPBE": -1.01, "PBEsol": -0.77}, {"member": "bare Ir(111)", "note": "1s of O in Ti(OMe)4, bonded to C and Ti, and to Ir of the surface; counted from free Ti(OMe)4's O bonded to C and Ti; its sort is unchecked against measurements", "r²SCAN": -0.46, "RPBE": -0.5, "PBEsol": -0.28}], "agreement": {"margin": 0.1, "all methods": {"on_each_member's_sign": {"agree": 4, "disagree": 0}, "on_each_pair's_order": {"agree": 5, "disagree": 0, "too_close_to_tell": 1}}, "RPBE against r²SCAN": {"on_each_member's_sign": {"agree": 4, "disagree": 0}, "on_each_pair's_order": {"agree": 5, "disagree": 0, "too_close_to_tell": 1}, "mean_difference": -0.08, "mean_absolute_difference_as_percent_of_the_mean_size": 12.4, "mean_absolute_difference_in_changes_between_members_as_percent_of_their_mean_size": 22.7}, "PBEsol against r²SCAN": {"on_each_member's_sign": {"agree": 4, "disagree": 0}, "on_each_pair's_order": {"agree": 5, "disagree": 0, "too_close_to_tell": 1}, "mean_difference": 0.137, "mean_absolute_difference_as_percent_of_the_mean_size": 21.3, "mean_absolute_difference_in_changes_between_members_as_percent_of_their_mean_size": 30.4}}}, {"quantity": "C 1s binding energy from the Fermi level, in eV", "methods_and_checks": ["Plane-wave PAW DFT in VASP 6.6.1, as the difference of total energies with and without a core hole, corrected on a surface for the hole's periodic images. Each functional takes the same structure, which r²SCAN+rVV10 in our DFT code relaxed, mostly from a learned potential's proposal. Each element's binding energies are tied to one measured line, so the functionals' agreement on their size shows little, and it's their changes between members that test them. The runs have a frozen core, and on our test molecules r²SCAN's 2p shifts of Al, Si, P and S were on average 6 to 7% larger than all-electron PySCF's, by up to 0.6 eV, and some metals' were off by as large a share or more. A small shift whose initial- and final-state parts nearly cancel can be off by a larger one. A member with unlike atoms of an element gives the sort that its note names. Unless the quantity names an element, that atom can be of another element from one member to the next, as the one that binds comes first. Outside metals each face has its own zero, its vacuum level, so a change of binding energy between faces includes that of their potentials, and spectra wouldn't show it as it stands. Members can differ in their site and coverage, and their own records have the known errors."], "members": [{"member": "bare Cu(111)", "note": "1s of C in Ti(OMe)4, bonded to 3 H and O; its own record has a doubt; its sort is unchecked against measurements. With a hole in every cell the work function is under 2 eV, so the species probably draws too many electrons.", "r²SCAN": 286.91, "RPBE": 286.85, "PBEsol": 286.77}, {"member": "bare Mo(110)", "note": "1s of C in Ti(OMe)4, bonded to 3 H and O; its sort is unchecked against measurements", "r²SCAN": 286.27, "RPBE": 286.2, "PBEsol": 286.13}, {"member": "bare Rh(111)", "note": "1s of C in Ti(OMe)4, bonded to 3 H and O; its sort is unchecked against measurements", "r²SCAN": 285.47, "RPBE": 285.44, "PBEsol": 285.34}, {"member": "bare Ir(111)", "note": "1s of C in Ti(OMe)4, bonded to 3 H and O; its sort is unchecked against measurements", "r²SCAN": 285.95, "RPBE": 285.97, "PBEsol": 285.87}], "agreement": {"margin": 0.1, "all methods": {"on_each_member's_sign": {"agree": 4, "disagree": 0}, "on_each_pair's_order": {"agree": 6, "disagree": 0}}, "RPBE against r²SCAN": {"on_each_member's_sign": {"agree": 4, "disagree": 0}, "on_each_pair's_order": {"agree": 6, "disagree": 0}, "mean_difference": -0.035, "mean_absolute_difference_as_percent_of_the_mean_size": 0.0, "mean_absolute_difference_in_changes_between_members_as_percent_of_their_mean_size": 6.5}, "PBEsol against r²SCAN": {"on_each_member's_sign": {"agree": 4, "disagree": 0}, "on_each_pair's_order": {"agree": 6, "disagree": 0}, "mean_difference": -0.123, "mean_absolute_difference_as_percent_of_the_mean_size": 0.0, "mean_absolute_difference_in_changes_between_members_as_percent_of_their_mean_size": 4.1}}}, {"quantity": "shift from free Ti(OMe)4's C bonded to 3 H and O, in eV", "methods_and_checks": ["Plane-wave PAW DFT in VASP 6.6.1, as the difference of total energies with and without a core hole, corrected on a surface for the hole's periodic images. Each functional takes the same structure, which r²SCAN+rVV10 in our DFT code relaxed, mostly from a learned potential's proposal. Each element's binding energies are tied to one measured line, so the functionals' agreement on their size shows little, and it's their changes between members that test them. The runs have a frozen core, and on our test molecules r²SCAN's 2p shifts of Al, Si, P and S were on average 6 to 7% larger than all-electron PySCF's, by up to 0.6 eV, and some metals' were off by as large a share or more. A small shift whose initial- and final-state parts nearly cancel can be off by a larger one. A member with unlike atoms of an element gives the sort that its note names. Unless the quantity names an element, that atom can be of another element from one member to the next, as the one that binds comes first. Outside metals each face has its own zero, its vacuum level, so a change of binding energy between faces includes that of their potentials, and spectra wouldn't show it as it stands. Members can differ in their site and coverage, and their own records have the known errors."], "members": [{"member": "bare Cu(111)", "note": "1s of C in Ti(OMe)4, bonded to 3 H and O; counted from free Ti(OMe)4's C bonded to 3 H and O; its own record has a doubt; its sort is unchecked against measurements. With a hole in every cell the work function is under 2 eV, so the species probably draws too many electrons.", "r²SCAN": -0.19, "RPBE": -0.37, "PBEsol": -0.2}, {"member": "bare Mo(110)", "note": "1s of C in Ti(OMe)4, bonded to 3 H and O; counted from free Ti(OMe)4's C bonded to 3 H and O; its sort is unchecked against measurements", "r²SCAN": -1.04, "RPBE": -1.19, "PBEsol": -1.02}, {"member": "bare Rh(111)", "note": "1s of C in Ti(OMe)4, bonded to 3 H and O; counted from free Ti(OMe)4's C bonded to 3 H and O; its sort is unchecked against measurements", "r²SCAN": -1.35, "RPBE": -1.43, "PBEsol": -1.27}, {"member": "bare Ir(111)", "note": "1s of C in Ti(OMe)4, bonded to 3 H and O; counted from free Ti(OMe)4's C bonded to 3 H and O; its sort is unchecked against measurements", "r²SCAN": -0.44, "RPBE": -0.51, "PBEsol": -0.38}], "agreement": {"margin": 0.1, "all methods": {"on_each_member's_sign": {"agree": 4, "disagree": 0}, "on_each_pair's_order": {"agree": 6, "disagree": 0}}, "RPBE against r²SCAN": {"on_each_member's_sign": {"agree": 4, "disagree": 0}, "on_each_pair's_order": {"agree": 6, "disagree": 0}, "mean_difference": -0.12, "mean_absolute_difference_as_percent_of_the_mean_size": 15.9, "mean_absolute_difference_in_changes_between_members_as_percent_of_their_mean_size": 9.8}, "PBEsol against r²SCAN": {"on_each_member's_sign": {"agree": 4, "disagree": 0}, "on_each_pair's_order": {"agree": 6, "disagree": 0}, "mean_difference": 0.0375, "mean_absolute_difference_as_percent_of_the_mean_size": 5.6, "mean_absolute_difference_in_changes_between_members_as_percent_of_their_mean_size": 7.6}}}, {"quantity": "shift from the substrate's own line, of a surface atom that the species has changed, in eV", "methods_and_checks": ["Plane-wave PAW DFT in VASP 6.6.1, as the difference of total energies with and without a core hole, corrected on a surface for the hole's periodic images. Each functional takes the same structure, which r²SCAN+rVV10 in our DFT code relaxed, mostly from a learned potential's proposal. Each element's binding energies are tied to one measured line, so the functionals' agreement on their size shows little, and it's their changes between members that test them. The runs have a frozen core, and on our test molecules r²SCAN's 2p shifts of Al, Si, P and S were on average 6 to 7% larger than all-electron PySCF's, by up to 0.6 eV, and some metals' were off by as large a share or more. A small shift whose initial- and final-state parts nearly cancel can be off by a larger one. A member with unlike atoms of an element gives the sort that its note names. Unless the quantity names an element, that atom can be of another element from one member to the next, as the one that binds comes first. Outside metals each face has its own zero, its vacuum level, so a change of binding energy between faces includes that of their potentials, and spectra wouldn't show it as it stands. Members can differ in their site and coverage, and their own records have the known errors."], "members": [{"member": "bare Cu(111)", "note": "2p3/2 of surface Cu bonded to 9 Cu, and to O of the species; its sort is unchecked against measurements", "r²SCAN": -0.28, "RPBE": -0.28, "PBEsol": -0.28}, {"member": "bare Mo(110)", "note": "3d5/2 of surface Mo bonded to 10 Mo, and to O of the species; its sort is unchecked against measurements", "r²SCAN": 0.07, "RPBE": 0.03, "PBEsol": 0.05}, {"member": "bare Rh(111)", "note": "3d5/2 of surface Rh bonded to 9 Rh, and to O of the species; its sort is unchecked against measurements", "r²SCAN": -0.09, "RPBE": -0.12, "PBEsol": -0.11}, {"member": "bare Ir(111)", "note": "4f7/2 of surface Ir bonded to 9 Ir, and to O of the species; its sort is unchecked against measurements", "r²SCAN": -0.11, "RPBE": -0.12, "PBEsol": -0.1}], "agreement": {"margin": 0.1, "all methods": {"on_each_member's_sign": {"agree": 1, "disagree": 0, "too_close_to_tell": 3}, "on_each_pair's_order": {"agree": 5, "disagree": 0, "too_close_to_tell": 1}}, "RPBE against r²SCAN": {"on_each_member's_sign": {"agree": 2, "disagree": 0, "too_close_to_tell": 2}, "on_each_pair's_order": {"agree": 5, "disagree": 0, "too_close_to_tell": 1}, "mean_difference": -0.02, "mean_absolute_difference_as_percent_of_the_mean_size": 14.5, "mean_absolute_difference_in_changes_between_members_as_percent_of_their_mean_size": 13.1}, "PBEsol against r²SCAN": {"on_each_member's_sign": {"agree": 1, "disagree": 0, "too_close_to_tell": 3}, "on_each_pair's_order": {"agree": 5, "disagree": 0, "too_close_to_tell": 1}, "mean_difference": -0.0075, "mean_absolute_difference_as_percent_of_the_mean_size": 9.1, "mean_absolute_difference_in_changes_between_members_as_percent_of_their_mean_size": 10.3}}}]}